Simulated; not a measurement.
{"formula": "Cs2FeAlSe4", "space_group": "C2", "property": "refractive index and optical absorption", "method": {"name": "r²SCAN+rVV10 by independent particles, moved to HSE06's gap, without excitons, local fields, phonons or spin–orbit coupling", "program": "dft", "known_error": "We have no test on magnets, and in our tests on 54 other crystals with direct gaps over 1.2 eV, it missed the refractive index measured below the gap by 3% on average."}, "notes": ["In a magnet one shift for all transitions is crude, and those within an ion's own shell, which colour many such crystals, are missing.", "HSE06 can open a false gap in a magnetic chalcogenide, pnictide or intermetallic compound of V, Cr, Fe, Co or Ni that is really a metal, or make a real gap far too wide: in one of our tests three times the measured one.", "The onsets share the error of HSE06's gap. In our tests on 44 magnetic insulators of 3d metals, HSE06 missed the measured gap, mostly an edge of absorption, by 0.7 eV on average, and was usually too wide.", "The remaining notes are on the crystal's structure and ground state.", "Without a U, the gap in r²SCAN+rVV10 of a compound with moments on an open d shell can be several times too narrow.", "r²SCAN+rVV10 can choose the wrong magnetic order, or give one to a crystal that really has none."], "values": {"refractive_index_at_long_wavelengths": 2.12, "electronic_permittivity": 4.49, "refractive_index_at_589_nm": 2.29, "refractive_index_at_589_nm_by_polarisation": {"nearly perpendicular to the bc plane": 2.2, "along b": 2.2, "at 3° from c": 2.47}, "birefringence_at_long_wavelengths": 0.173, "birefringence_at_589_nm": 0.272, "abbe_number": null, "onset_of_direct_absorption_at_1_per_μm_eV": 2.54, "onset_above_band_gap_eV": 0.1, "onset_of_direct_absorption_at_10_per_μm_eV": 2.69, "direct_absorption_at_589_nm_per_μm": 0, "efficiency_of_an_ideal_solar_cell_0.5_μm_thick_by_direct_absorption_percent": 11.4}, "structure": {"cell": {"a": 7.626, "b": 12.582, "c": 5.972, "beta": 112.9}, "sites": [["Cs", "2a", 0, 0, 0], ["Cs", "2b", 0, 0.2869, 0.5], ["Fe", "2a", 0, 0.6414, 0], ["Al", "2b", 0, 0.6463, 0.5], ["Se", "4c", 0.1887, 0.5386, 0.3494], ["Se", "4c", 0.1888, 0.7493, 0.8461]], "relaxed_in": "r²SCAN+rVV10", "starting_structure": "a calculated one from the Open Quantum Materials Database"}, "ground_state": {"method": "r²SCAN+rVV10", "program": "dft", "energy_above_hull_meV_per_atom": 41, "magnetic_order": "antiferromagnetic"}, "notes_on_the_results": {"notes": ["Every transition is moved up by 1.00 eV, which makes the least direct gap 2.50 eV, as in HSE06. The band gap in HSE06 is 2.45 eV, and without phonons nothing is absorbed between the two.", "The transition across r²SCAN+rVV10's least direct gap is forbidden or nearly so: its Kane energy 2|p|²/m is under 0.01 eV. No transition at that point up to 3.0 eV higher has a mean Kane energy of 1 eV.", "The polarisations' onsets lie close together: their spread, from where one reaches 1 per μm to where all do, is 0.03 eV.", "Up to 10 eV, the mean ε₂, smoothed by 0.1 eV, has peaks of 2.8 at 3.0 eV, 2.4 at 3.6 eV and 6.0 at 8.1 eV.", "The mean index rises by 0.3532 from 656 to 486 nm, for an Abbe number of 3.7, which doesn't count, since the crystal absorbs at or near those wavelengths.", "Sunlight (AM1.5G) offers 6.9 mA/cm² above the band gap of 2.45 eV, of which a film 500 nm thick on a mirror, with no reflection at its front, absorbs 5.8 by direct transitions. With only the radiative loss of a perfect absorber with that gap, a film's efficiency would be 11.4%."]}, "run_times": {"this_property": ["HSE06 single point with band energies (16 atoms, 18 k-points, bands at 8 k-points, spin-polarised): 2.3 min on 16 vCPUs (Intel Xeon).", "r²SCAN+rVV10 single point with independent-particle optics (16 atoms, 80 k-points, 202 bands, k·p interpolation between the k-points, spin-polarised): 2.7 min on 16 vCPUs (Intel Xeon).", "r²SCAN+rVV10 single point with independent-particle optics (16 atoms, 80 k-points, 1 k-point for the optics, 42 empty bands, spin-polarised): 1.7 min on 16 vCPUs (Intel Xeon).", "Together these used 1.8 vCPU-hours."]}}